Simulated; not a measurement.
{"film": "amorphous In–Ga–Zn oxide (In:Ga:Zn = 1:1:2)", "defect": "one added H", "method": "Plane-wave PAW DFT in VASP 6.6.1, with the potentials In_d, Ga_d_GW, Zn, O and H, at 450 eV, in a periodic amorphous cell of about 72 metal atoms, made self-consistent at the one k-point (¼, ¼, ¼). Each run begins with a rough one in PBEsol, which in a charged cell gives a BRMIX warning, as it starts from neutral atoms. Every run is a single point at a structure that r²SCAN relaxed in our DFT code, in a cell that a learned potential had quenched. A defect's structure is a minimum from a search about one site. It needn't be the lowest there, nor its charge the stable one. The cell has one defect for about 100 O, and a uniform background cancels any charge. Its O are matched to the perfect film's by the least movement, which also names any vacant site, and a distance from the defect is from the nearest of that site and its H. r²SCAN and LAK are meta-GGAs, and HSE06 is a screened hybrid. A shift is a core electron's binding energy, as XPS sees it, less its element's mean in the perfect cell. An initial-state shift has no hole, and is that of the depth of r²SCAN's 1s level, for the metals too. A shift with the hole comes from the cost in total energy of taking an electron from one atom's O 1s, In 3d, Ga 2p or Zn 2p shell and out of the cell, while the valence electrons relax, without spin, and the atoms and the other core electrons are held. That cost less the 1s level's depth is set against its mean over eight O, or two atoms of that metal, drawn at random from the perfect cell, and the difference is added to the initial-state shift. A defect's cell is aligned with the perfect one on the levels of the half of the atoms that lie furthest from the defect. The atoms described are any hydroxyl's O, the nearest metal to any H on metal and, where electrons are trapped, the nearby metal or pair of metals whose spheres gain most s electrons in r²SCAN. Beside an H, those must also match the metals that hold the electrons in our DFT code. If that leaves no O or no metal, the most changed one is added, which is that within 4 Å whose 1s level the defect moves most, up or down. In, Ga and Zn count as bonded to O within 2.65, 2.35 and 2.5 Å, and to H within 2.45, 2.2 and 2.25, and H to O within 1.3.", "film's_making": "The film is modelled by 8 cubic, periodic and stoichiometric cells of 162 atoms, with no surface and no hydrogen of their own. A learned potential cooled each from a melt, at 30 K/ps from 1,900 to 700 K, at no pressure. Most compositions were cooled more slowly, but those like this one then tend to crystallise. r²SCAN relaxed the cells to zero pressure, though a cube keeps a shear stress of about 1 GPa, and aged them: it put a vacancy (neutral, and +2) or a proton at each O, or a hydride beside each metal atom, relaxed, undid that and relaxed again, and kept any form that was over 0.04 eV lower with no O–O or metal–metal bond. A wider search can still find lower ones. A sputtered or ALD film isn't made so, and its structure may differ.", "known_errors": "An initial-state shift can have the wrong sign beside a defect: in our first 450 or so defects, r²SCAN's hole added 0.4 to 1.0 eV at a hydroxyl, and took 0.3 to 1.0 eV from a metal with trapped electrons, 0.2 ± 0.1 from a hydride's metal and 0.1 ± 0.2 from an O beside a vacancy. Beside a charged defect that was alone, with no free carriers, the shifts would be roughly 0.2 eV higher for each positive charge and lower for each negative one, which can be 100% of them, and that isn't added. The few drawn atoms leave the zero of the shifts with a hole unsure by about 0.04 eV, or 8% of a shift of 0.5 eV. In five defects' cells, a cutoff of 600 eV or four k-points moved r²SCAN's shifts by at most 0.01 eV, or 2% of their mean size. Between gases, such shifts were within about 5% of those of PySCF with all electrons, though each metal had only two or three gases. No larger cell was tried, and no second code has repeated a film.", "lab_check": "Against hydroxyls' measured O 1s shifts in eight crystalline hydroxides and oxyhydroxides, r²SCAN's were 14% (0.16 eV) off on average, mostly too small, which passes our bar of 25%. LAK's and HSE06's were 12% off. In amorphous InGaZnO₄, ZnGa₂O₄ and ZnAl₂O₄, seven separations of O 1s from a metal's line, less the same in that metal's own oxide, were 92% (0.23 eV) off in r²SCAN, which misses that bar, though the sources themselves scatter by 0.1 to 0.3 eV. The shifts of metal–metal bonds in GaSe and InSe had the right sign and were 33% too small, but are too few for a test. No shift at a vacancy or a hydride was checked.", "series": "XPS shifts: added H atoms in amorphous In–Ga–Zn oxide (In:Ga:Zn = 1:1:2)", "cell": {"name": "cell 1, site 132", "atoms_with_no_defect": "In18 Ga18 Zn36 O90", "side_Å": 12.81, "film's_density_g/cm³": 5.67}, "charge": "−1", "hydrogen_is": "a hydroxyl", "atoms_within_4_Å_of_the_defect_or_described_below,_by_their_numbers_in_this_cell,_xyz_in_Å": "H 162: 0.00 0.00 0.00; O 95: -0.80 0.33 -0.44; O 148: 1.32 1.78 0.84; Zn 64: -0.63 -0.42 -2.32; Zn 53: 0.84 0.55 2.30; Zn 69: -2.27 0.77 0.95; O 90: 1.46 -1.29 1.76; In 3: -0.29 2.74 -0.20; O 132: 1.03 0.56 -2.63; O 152: 2.67 -0.92 -0.89; Zn 60: -2.28 -2.06 -0.24; O 107: -0.63 -3.11 0.02; O 149: -2.55 -1.14 1.54; O 130: -1.51 2.40 1.47; O 99: -0.67 -0.09 3.22; In 14: 3.13 1.07 -0.20; O 102: -2.38 -1.46 -2.12; O 101: 0.83 -2.04 -2.80; Ga 22: 2.28 -0.80 -2.78; Zn 40: 0.70 -3.38 -1.40; Ga 35: -1.46 -1.72 3.00; In 2: 0.97 -3.30 1.55; O 113: 1.17 3.37 -1.60; O 74: -1.85 0.85 -3.35; O 86: -3.82 1.04 -0.49", "about_this_form": ["In r²SCAN this form's highest filled level lies over the conduction edge or within 0.3 eV of it, so in a larger cell the band may take its electrons.", "Its H is bonded as at charge +1, and metals nearby trap the two further electrons. Except in Ga-rich films with no In, such forms nearly always lie over their site's form at +1 in HSE06, even with the Fermi level at the conduction edge."], "atoms": [{"line": "O 1s of atom 95", "is": "a hydroxyl's O", "neighbours_(and_how_many_O_each_metal_has)": "Zn at 2.03 Å (5 O), Zn at 2.07 Å (4 O), In at 2.48 Å (6 O); H at 0.970 Å", "from_the_defect_Å": 0.97, "in_the_perfect_film": "Zn at 1.96 Å (4 O), Zn at 2.01 Å (4 O), In at 2.23 Å (5 O), In at 2.30 Å (6 O)", "moved_from_there_Å": 0.31, "initial-state_shift_in_r²SCAN_eV": 0.49, "of_which_the_change_from_the_perfect_film_eV": 0.68, "shift_with_the_hole_eV": {"r²SCAN": 1.11, "LAK": 1.25, "HSE06": 1.11}}, {"line": "In 3d of atom 14", "is": "a metal with a share of the trapped electrons", "neighbours": "O at 2.16, 2.19 and 2.20 Å; nearest metal Zn at 2.75 Å", "from_the_defect_Å": 3.31, "in_the_perfect_film": "O at 2.05, 2.05, 2.06, 2.23 and 2.51 Å; nearest metal Zn at 3.10 Å", "moved_from_there_Å": 1.93, "s_electrons_gained_in_r²SCAN": 0.23, "initial-state_shift_in_r²SCAN_eV": -0.22, "of_which_the_change_from_the_perfect_film_eV": -0.27, "shift_with_the_hole_eV": {"r²SCAN": -1.05, "LAK": -1.07, "HSE06": -1.14}}], "other_atoms_within_4_Å": {"columns": "the atom (and its neighbours), its distance from the defect in Å, its initial-state shift in r²SCAN, and the change in that from the perfect film, in eV", "rows": ["O 148 (In2Zn2) 2.37 -0.29 -0.07", "Zn 64 (5 O, was 4 O) 2.44 -0.16 -0.06", "Zn 53 (4 O) 2.51 -0.27 -0.13", "Zn 69 (4 O) 2.58 0.17 -0.15", "O 90 (In2Zn, was In3) 2.62 -0.95 -0.39", "In 3 (6 O) 2.77 -0.31 -0.04", "O 132 (Ga2Zn) 2.88 -0.27 -0.20", "O 152 (InGa2) 2.96 -0.30 -0.22", "Zn 60 (4 O) 3.08 -0.07 -0.04", "O 107 (InZn3) 3.17 0.02 0.06", "O 149 (GaZn3) 3.19 0.59 -0.05", "O 130 (InZn2, was InZn3) 3.20 -1.00 -0.75", "O 99 (InGaZn) 3.29 -0.53 -0.05", "O 102 (InGaZn2) 3.51 0.52 -0.10", "O 101 (InGaZn2, was InGaZn) 3.56 0.01 0.31", "Ga 22 (5 O) 3.69 -0.08 0.12", "Zn 40 (4 O) 3.72 -0.13 0.11", "Ga 35 (4 O) 3.75 0.35 -0.03", "In 2 (6 O) 3.77 0.14 0.05", "O 113 (InGaZn) 3.91 -0.32 0.02", "O 74 (InZn3) 3.92 0.04 -0.06", "O 86 (InGaZn2) 3.98 0.48 -0.19"]}, "initial-state_shifts_in_r²SCAN_of_the_cell's_89_O_other_than_a_hydroxyl's": {"mean_change_from_the_perfect_film_of_the_13_within_4_Å_eV": -0.13, "greatest_eV": {"here": 0.81, "at_the_same_sites_in_the_perfect_film": 0.79}, "number_over_+0.8_eV": {"here": 1, "at_the_same_sites_in_the_perfect_film": 0}}, "rough_addition_to_the_shifts_beside_the_defect_if_it_were_alone,_with_no_background_or_free_carriers,_as_a_point_charge_in_the_film's_calculated_static_permittivity_eV": -0.23, "mean_seconds_for_one_hole_on_16_vCPUs,_with_the_last_two_starting_from_r²SCAN's_orbitals": {"the start in PBEsol": 214, "r²SCAN": 403, "LAK": 558, "HSE06": 2381}, "run_times": ["r²SCAN ground state, with core levels and field gradients, in VASP, 2 runs (162 to 163 atoms): 581 to 597 s each on 16 vCPUs (AMD EPYC, Intel Xeon).", "single points with a core hole in r²SCAN, then LAK, then HSE06, in VASP, 2 runs (163 atoms): 3,530 to 3,587 s each on 16 vCPUs (AMD EPYC).", "LAK ground state, with core levels and field gradients, in VASP (163 atoms): 875 s on 16 vCPUs (AMD EPYC).", "HSE06 ground state, with core levels and field gradients, in VASP (163 atoms): 3,947 s on 16 vCPUs (AMD EPYC)."]}